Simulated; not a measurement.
{"formula": "GaAlSb2", "space_group": "R3m", "property": "point defect", "of": {"defect": "Tm on Ga's site"}, "method": {"name": "HSE06 supercell at one k-point, with the atoms held where r²SCAN+rVV10 left them after a search in PBEsol, and corrected for its size, with the 4f electrons of Tm held in the core, as many as Tm³⁺ has", "program": "VASP 6.6.1, with our DFT code for the band gap and the permittivities, and pydefect 0.10.1 for the correction", "known_error": "This sort of defect wasn't checked systematically, but donors' levels deeper than 0.1 eV were 0.3 eV from measured ones on average, and anion vacancies' 0.5 eV; any level at which the 4f shell of Tm gains or loses an electron is missing, and so is any charge that needs one."}, "notes": ["Charges from +2 to −4 were calculated, in a supercell of 48 atoms whose images lie 11.5 Å apart. There, at one mean-value k-point, away from Γ, VASP relaxed 24 defect structures with PBEsol, and then, with r²SCAN+rVV10, the best at each charge that the defect held. A relaxation stops, often at its first step in the second functional, once it is predicted to gain under 4 meV more in the first or 8 meV in the second, and that gain is counted. One that runs out of steps may have up to 50 meV left. The size correction (after Kumagai and Oba) uses a static permittivity of 13.6 to 13.8 by axis.", "The 4f electrons of Tm are held in the core, so any band edge, level or trapping that they would bring is left out.", "An electron that might trap itself beside it wasn't sought. Only the nearest neighbours are listed, so longer bonds may be left out.", "The remaining notes are on the crystal's structure and ground state.", "Without spin–orbit coupling, a narrow gap in r²SCAN+rVV10 of a compound of Sb, Te, Hg or Tl can be too wide as well as too narrow.", "With spin–orbit coupling a gap in r²SCAN+rVV10 is usually too narrow, so it needn't be nearer the real one than the gap without."], "structure": {"cell": {"a": 4.338, "c": 21.234}, "sites": [["Ga", "3a", 0, 0, 0], ["Al", "3a", 0, 0, 0.4997], ["Sb", "3a", 0, 0, 0.1246], ["Sb", "3a", 0, 0, 0.6253]], "relaxed_in": "r²SCAN+rVV10", "starting_structure": "a calculated one from the Materials Project"}, "values": {"host_band_gap_eV": 1.05, "stable_charges": [0], "transition_levels": []}, "ground_state": {"method": "r²SCAN+rVV10", "program": "our DFT code", "energy_above_hull_meV_per_atom": 3, "magnetic_order": "none"}, "notes_on_the_results": {"notes": ["VASP then ran HSE06 on one of the defect's structures and on the perfect cell, with the atoms held. Those are the states that were stable in r²SCAN or might become so, and the hybrid hasn't tested any other charge. The valence-band top is the perfect cell's highest level, moved by r²SCAN's step from its k-point to the true top, and the gap of 1.0 eV is HSE06's by our DFT code. These values leave out spin–orbit coupling, which narrows the ground state's gap by 0.21 eV.", "The defect is neutral at every Fermi level, with no level found in the gap. No positive state was found to be stable in the gap. No negative state was found to be stable in the gap.", "Counting from the valence-band top, the study from r²SCAN+rVV10's energies, in the same gap, has no level in the gap.", "At a charge of 0, it has 4 Sb at 2.88 Å, where Ga had 4 Sb at 2.65 Å."]}, "run_times": {"this_property": ["Our DFT code, r²SCAN single point, 2 runs (4 atoms): 5 s (108 k-points) and 8 s (392 k-points) on 4 vCPUs (AMD EPYC).", "Our DFT code, r²SCAN single point with band energies, 4 runs (4 atoms, 196 k-points): from 6 s (bands at 4 k-points) to 12 s (bands at 98 k-points) on 4 vCPUs, summing to 32 s.", "Our DFT code, HSE06 single point with band energies (4 atoms, 108 k-points, bands at 1 k-point): 20 s on 16 vCPUs (AMD EPYC).", "Our DFT code, r²SCAN DFPT Γ-point phonons, permittivity and Born charges with their ground state (4 atoms, 392 k-points, further k-points of its own for the field's response): 2.6 min on 4 vCPUs (Intel Xeon 6975P-C).", "pydefect, finite-size charge corrections, 27 runs: 2 s each on 4 vCPUs (Intel Xeon), summing to 54 s.", "Its runs, timed or not, include those on the perfect crystal, and the semilocal search for the defect's structures."]}}